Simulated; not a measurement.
{"material": "amorphous SiO₂/largely crystalline HfO₂ with an oxide layer of 75% Pr and 25% Zr", "family": "dipole layers between amorphous silica and largely crystalline hafnia", "design": {"dopant": "Zr", "codopant": "Pr", "share": 75}, "added_cations_1e14_per_cm2": {"Pr": 5.44, "Zr": 1.81}, "method": "Learned potentials made this structure. NEP89 quenched the two films, and PET-MAD relaxed them, and then, with every mass set to 25 u, melted the middle of the stack at 5000 K, held it at 3200 K for 4.5 ps, cooled it to 1400 K in 9 ps and then to 100 K, and relaxed it. r²SCAN in our DFT code at 500 eV (PAW, Γ point, dipole correction) then relaxed it for up to 12 steps, towards 0.12 eV/Å. Atoms tagged 0 stayed where the potentials put them, and those tagged 2 moved as one body. The undoped stacks' and crystalline oxides' values were calculated beforehand in our DFT code, with the same PAW files. A threshold shift is the vacuum step of a blank, which is the same stack with a layer of HfO₂, less this stack's. The learned potential is poor for open 4f shells, so it melted La in place of Pr, and only the DFT relaxation tells the two apart. There Pr is trivalent, with its 4f electrons held in the core, so their levels are left out of the gap.", "check_against_measurements": "This method missed its check: for six elements, differences between mean shifts were 0.32 V off, where 0.25 was allowed and predicting no change gives 0.44. That supports a large change's direction, and not its size. The other quantities are unchecked. No measured shift was compared for Pr. No measured shift was compared for Zr.", "limits": "There is no silicon channel, gate metal or fixed charge, and the layer was put at the interface by hand. The potentials have no explicit long-range electrostatics. PET-MAD's energies favour large dipoles more than r²SCAN's do, so it probably exaggerates differences between layers. The slab's free faces can set its gap. The melt's height is fixed by an assumed volume for each oxide, which the added thickness mostly repeats.", "note": "This is one small glass. Its step scatters from glass to glass by 0.6 to 1.2 V, depending on the layer, so only the mean of many is a prediction. A state's shares are as our DFT code divides it among the atoms, and another division would give other shares.", "caution": "Some of these results are doubtful; see the notes after them.", "zero_of_the_shifts": "The blank only adds HfO₂ to HfO₂, which should shift nothing, yet its vacuum step lies 0.26 ± 0.05 V from that of the stack with no layer, for an unknown cause. So the zero of these shifts is unsure by about that much, and those from the blank were mostly more negative than the measured ones.", "threshold_shift_of_all_cells_V": {"mean": -0.411, "standard_error": 0.062, "cells": 128, "mean_from_the_stack_with_no_layer": -0.146}, "r2SCAN": {"vacuum_step_hafnia_less_silica_eV": -1.567, "slab_gap_eV": 4.292, "highest_filled_state_shares": {"O": 0.95, "Si": 0.03, "Hf": 0.0, "Pr": 0.02, "Zr": 0.0}, "lowest_empty_state_shares": {"O": 0.4, "Si": 0.0, "Hf": 0.53, "Pr": 0.06, "Zr": 0.02}, "threshold_shift_V": 0.561, "largest_force_left_eV_per_angstrom": 0.1, "dopants": {"Pr": {"effective_coordination_number": 5.94, "oxygen_bond_angstrom": 2.434, "share_of_its_oxygens_on_Si": 0.31, "share_of_its_oxygens_on_Hf": 0.72}, "Zr": {"effective_coordination_number": 4.85, "oxygen_bond_angstrom": 2.057, "share_of_its_oxygens_on_Si": 0.4, "share_of_its_oxygens_on_Hf": 0.6}}, "Si_O_Si_bridges": 41, "oxygens_on_one_Si": 14, "O_O_bonds": 0}, "structure_from_the_learned_potentials": {"cell_angstrom": [10.5, 10.5, 29.0], "elements": "O Si O Si O O O O O O Si O Si O O O O Si O Si O O O Si O O Si O O O O Si Si Si O O Si O Si O O O O O O O Si Si Si O Si O Si Si O Si O O O O Si O Si Si O O O O O O Si O O Hf O O Hf Hf Hf Hf O Hf O O Hf O Hf Hf Hf Hf O Hf O O O Hf O O Hf Hf O O O O O O O O O O O Hf Hf O O O O O Hf O Hf Hf O Hf Hf O O O Hf O O O O O O O Hf O O O O O O O O Pr Pr O Pr O O Pr O O Zr O O O O O O Pr Zr O Pr", "tags": "011100111010010010100100011001100000111000110001110100000111101111111011211212222112122221111221122112222122121211212221211211122221121111121211111111111111111111111", "positions_angstrom": [[3.092, 1.121, 7.397], [9.56, 1.848, 11.814], [5.377, 5.646, 9.518], [6.374, 9.575, 10.812], [2.183, 6.984, 5.606], [3.866, 6.94, 7.646], [6.42, 4.796, 16.548], [9.066, 0.75, 12.896], [3.349, 1.266, 11.467], [9.058, 6.115, 8.315], [1.912, 0.434, 11.222], [5.565, 9.463, 7.239], [1.804, 0.98, 8.362], [0.318, 6.43, 10.383], [3.583, 2.873, 5.583], [0.832, 9.074, 6.244], [0.885, 4.619, 8.503], [8.568, 6.41, 6.805], [1.807, 2.367, 9.209], [7.041, 9.083, 7.8], [3.903, 4.361, 7.88], [8.498, 1.68, 10.519], [1.005, 6.893, 7.917], [4.42, 4.039, 6.366], [9.868, 6.897, 5.915], [7.63, 9.323, 11.863], [4.935, 1.79, 11.377], [9.535, 0.22, 5.236], [8.294, 2.97, 7.866], [9.911, 3.485, 10.011], [5.188, 8.694, 11.394], [8.001, 0.454, 5.769], [0.483, 0.132, 5.971], [3.167, 1.306, 5.792], [6.786, 10.088, 5.031], [8.024, 4.979, 6.182], [1.78, 5.97, 11.005], [7.907, 9.506, 14.419], [2.244, 3.066, 15.355], [7.524, 7.674, 7.047], [7.779, 2.079, 5.59], [0.487, 0.898, 7.418], [6.993, 9.055, 9.394], [1.842, 3.439, 13.837], [7.997, 10.326, 7.298], [5.934, 3.531, 6.572], [3.774, 6.914, 6.002], [8.462, 2.984, 9.498], [8.436, 9.656, 15.961], [1.885, 10.432, 9.639], [7.532, 3.424, 6.514], [6.184, 5.21, 11.992], [3.947, 5.738, 8.753], [5.308, 9.598, 5.642], [4.627, 8.132, 5.29], [0.841, 7.464, 6.394], [4.285, 0.281, 5.224], [5.005, 3.21, 10.601], [5.848, 0.634, 10.681], [0.611, 1.43, 11.44], [0.993, 3.609, 9.753], [4.343, 5.45, 5.538], [0.087, 5.999, 8.831], [5.96, 4.548, 10.543], [7.386, 4.04, 10.011], [3.712, 3.487, 15.852], [1.605, 4.324, 11.102], [2.907, 6.121, 9.881], [7.354, 6.404, 14.364], [1.712, 0.873, 5.159], [8.716, 9.677, 13.012], [5.369, 1.994, 12.94], [3.603, 3.028, 21.962], [4.54, 5.36, 16.202], [5.316, 6.381, 19.282], [8.804, 8.274, 23.917], [1.302, 8.026, 13.601], [10.101, 3.023, 23.545], [2.189, 8.275, 22.444], [4.853, 3.023, 23.546], [6.324, 10.023, 22.155], [3.738, 8.859, 16.425], [10.156, 6.373, 16.931], [8.853, 6.522, 21.959], [3.175, 10.061, 19.647], [8.804, 1.276, 23.917], [10.1, 6.522, 23.545], [10.102, 10.022, 23.546], [7.438, 1.273, 22.441], [8.915, 2.901, 19.838], [2.529, 8.277, 20.392], [6.532, 4.729, 18.742], [4.447, 1.066, 19.242], [8.853, 10.022, 21.959], [3.555, 8.276, 23.92], [1.231, 4.81, 17.928], [9.431, 3.255, 12.663], [3.554, 4.78, 23.921], [2.188, 4.776, 22.445], [3.314, 6.567, 19.642], [10.235, 4.356, 19.192], [0.745, 4.773, 23.967], [3.554, 1.276, 23.919], [8.804, 4.775, 23.918], [1.076, 6.525, 22.156], [1.991, 2.947, 18.264], [8.854, 3.024, 21.958], [5.997, 8.272, 23.965], [5.133, 7.389, 16.52], [6.326, 3.023, 22.156], [6.934, 9.978, 18.59], [4.852, 10.022, 23.546], [3.343, 2.81, 19.714], [7.624, 8.231, 20.243], [5.996, 1.273, 23.968], [3.096, 5.72, 17.628], [1.075, 3.024, 22.158], [1.075, 10.025, 22.157], [7.439, 4.773, 22.441], [4.932, 3.571, 18.716], [2.188, 1.275, 22.445], [6.384, 8.048, 18.355], [10.048, 8.776, 13.055], [7.438, 8.274, 22.442], [0.62, 8.137, 17.336], [2.565, 4.779, 20.219], [9.919, 8.915, 18.825], [3.603, 10.024, 21.961], [4.852, 6.522, 23.545], [6.324, 6.523, 22.154], [3.604, 6.526, 21.961], [1.269, 6.763, 18.817], [2.183, 1.202, 20.349], [0.746, 8.274, 23.969], [10.077, 9.439, 16.088], [7.738, 8.348, 16.673], [8.541, 10.103, 19.796], [7.718, 4.694, 20.356], [7.596, 1.348, 20.38], [0.746, 1.273, 23.969], [4.723, 5.485, 14.301], [5.996, 4.772, 23.967], [4.417, 8.755, 18.547], [8.847, 4.384, 15.198], [0.306, 6.276, 13.953], [0.377, 1.083, 17.202], [5.513, 7.41, 13.234], [4.626, 0.092, 16.167], [6.764, 4.06, 13.857], [8.252, 0.654, 16.53], [7.671, 6.36, 18.154], [9.47, 6.606, 19.762], [3.845, 8.815, 14.326], [1.978, 9.864, 12.448], [8.211, 6.127, 16.092], [2.222, 6.854, 12.262], [2.081, 9.704, 17.835], [9.87, 1.212, 19.233], [1.87, 8.074, 15.681], [7.725, 3.12, 18.263], [2.029, 1.458, 15.529], [3.687, 0.567, 13.961], [0.022, 4.373, 14.044], [0.953, 3.883, 16.08], [6.094, 1.411, 17.618]]}, "structure_after_r2SCAN": {"cell_angstrom": [10.5, 10.5, 29.0], "elements": "O Si O Si O O O O O O Si O Si O O O O Si O Si O O O Si O O Si O O O O Si Si Si O O Si O Si O O O O O O O Si Si Si O Si O Si Si O Si O O O O Si O Si Si O O O O O O Si O O Hf O O Hf Hf Hf Hf O Hf O O Hf O Hf Hf Hf Hf O Hf O O O Hf O O Hf Hf O O O O O O O O O O O Hf Hf O O O O O Hf O Hf Hf O Hf Hf O O O Hf O O O O O O O Hf O O O O O O O O Pr Pr O Pr O O Pr O O Zr O O O O O O Pr Zr O Pr", "tags": "011100111010010010100100011001100000111000110001110100000111101111111011211212222112122221111221122112222122121211212221211211122221121111121211111111111111111111111", "positions_angstrom": [[3.092, 1.121, 7.397], [9.351, 1.493, 11.73], [5.356, 5.475, 9.517], [6.237, 9.29, 10.828], [2.183, 6.984, 5.606], [3.866, 6.94, 7.646], [5.645, 4.183, 16.373], [8.867, 0.434, 12.858], [3.118, 1.011, 11.464], [9.058, 6.115, 8.315], [1.708, 0.172, 11.119], [5.565, 9.463, 7.239], [1.804, 0.98, 8.362], [0.325, 6.386, 10.386], [3.583, 2.873, 5.583], [0.832, 9.074, 6.244], [0.833, 4.581, 8.514], [8.568, 6.41, 6.805], [1.781, 2.318, 9.25], [7.041, 9.083, 7.8], [3.903, 4.361, 7.88], [8.404, 1.441, 10.357], [1.005, 6.893, 7.917], [4.42, 4.039, 6.366], [9.868, 6.897, 5.915], [7.524, 9.03, 11.796], [4.706, 1.482, 11.414], [9.535, 0.22, 5.236], [8.294, 2.97, 7.866], [9.827, 3.373, 9.985], [5.059, 8.363, 11.363], [8.001, 0.454, 5.769], [0.483, 0.132, 5.971], [3.167, 1.306, 5.792], [6.786, 10.088, 5.031], [8.024, 4.979, 6.182], [1.746, 5.823, 10.998], [7.527, 9.21, 14.374], [1.528, 2.43, 15.287], [7.524, 7.674, 7.047], [7.779, 2.079, 5.59], [0.487, 0.898, 7.418], [6.905, 8.945, 9.376], [1.233, 2.868, 13.766], [7.997, 10.326, 7.298], [5.934, 3.531, 6.572], [3.774, 6.914, 6.002], [8.392, 2.846, 9.493], [7.847, 9.086, 15.965], [1.821, 10.309, 9.516], [7.532, 3.424, 6.514], [5.78, 4.934, 11.982], [3.947, 5.738, 8.753], [5.308, 9.598, 5.642], [4.627, 8.132, 5.29], [0.841, 7.464, 6.394], [4.285, 0.281, 5.224], [4.881, 2.895, 10.615], [5.671, 0.344, 10.785], [0.394, 1.13, 11.324], [0.896, 3.534, 9.739], [4.343, 5.45, 5.538], [0.082, 5.989, 8.823], [5.789, 4.276, 10.518], [7.26, 3.808, 10.088], [2.999, 2.851, 15.79], [1.543, 4.206, 11.08], [2.91, 6.055, 9.912], [6.516, 6.065, 14.369], [1.712, 0.873, 5.159], [8.471, 9.37, 13.042], [5.003, 1.639, 13.02], [2.724, 2.283, 21.829], [3.761, 4.771, 16.066], [4.507, 5.667, 19.135], [7.925, 7.529, 23.783], [1.02, 7.605, 13.642], [9.222, 2.278, 23.412], [1.31, 7.531, 22.311], [3.974, 2.279, 23.413], [5.445, 9.279, 22.021], [3.028, 8.331, 16.396], [9.435, 5.753, 16.81], [7.974, 5.778, 21.826], [2.415, 9.352, 19.619], [7.924, 0.531, 23.783], [9.222, 5.778, 23.411], [9.223, 9.278, 23.412], [6.559, 0.529, 22.308], [8.095, 2.189, 19.714], [1.706, 7.549, 20.275], [5.74, 4.038, 18.576], [3.677, 0.355, 19.238], [7.974, 9.277, 21.826], [2.676, 7.532, 23.787], [0.451, 4.105, 17.867], [9.139, 2.919, 12.488], [2.675, 4.035, 23.787], [1.309, 4.032, 22.312], [2.506, 5.841, 19.539], [9.411, 3.644, 19.083], [-0.134, 4.029, 23.834], [2.675, 0.532, 23.786], [7.925, 4.03, 23.784], [0.197, 5.781, 22.022], [1.216, 2.223, 18.145], [7.975, 2.279, 21.825], [5.118, 7.528, 23.831], [4.366, 6.803, 16.436], [5.447, 2.278, 22.023], [6.114, 9.248, 18.516], [3.973, 9.278, 23.412], [2.558, 2.081, 19.612], [6.788, 7.503, 20.135], [5.118, 0.528, 23.834], [2.299, 5.036, 17.534], [0.196, 2.279, 22.024], [0.196, 9.281, 22.023], [6.56, 4.029, 22.308], [4.176, 2.834, 18.636], [1.309, 0.53, 22.312], [5.585, 7.354, 18.253], [9.799, 8.481, 13.214], [6.559, 7.529, 22.308], [-0.073, 7.445, 17.325], [1.745, 4.035, 20.085], [9.149, 8.151, 18.811], [2.724, 9.28, 21.828], [3.973, 5.778, 23.412], [5.445, 5.778, 22.021], [2.725, 5.782, 21.827], [0.452, 6.014, 18.795], [1.354, 0.483, 20.22], [-0.133, 7.529, 23.835], [9.467, 8.81, 16.144], [7.064, 7.77, 16.555], [7.753, 9.39, 19.672], [6.861, 3.974, 20.225], [6.735, 0.638, 20.218], [-0.133, 0.528, 23.836], [3.969, 4.893, 14.181], [5.118, 4.028, 23.834], [3.631, 8.072, 18.489], [8.2, 4.036, 14.933], [0.065, 5.832, 13.723], [-0.257, 0.395, 17.219], [4.718, 6.894, 13.067], [3.998, -0.464, 16.111], [6.072, 3.661, 13.832], [7.661, -0.002, 16.715], [6.894, 5.699, 18.032], [8.638, 5.89, 19.641], [3.034, 8.35, 14.283], [1.73, 9.563, 12.294], [7.462, 5.64, 15.987], [2.211, 6.596, 12.318], [1.339, 9.109, 17.793], [9.087, 0.508, 19.23], [1.267, 7.4, 15.746], [6.956, 2.463, 18.106], [1.337, 0.818, 15.415], [3.17, 0.192, 13.919], [-0.487, 3.986, 13.943], [0.233, 3.255, 15.982], [5.371, 0.728, 17.669]]}, "notes_on_the_results": {"known_limit": "Where our DFT code holds a lanthanide's 4f shell in the core, it uses pslibrary's PAW files with an added f projector. That projector was set by agreement with VASP, so a repeat in VASP isn't wholly independent. "}, "run_times": ["melt and quench of 2 cells with the learned potential PET-MAD, 64 runs (165 atoms): 2,134 to 5,197 s each on 4 vCPUs (AMD EPYC, Intel Xeon).", "r²SCAN relaxation in our DFT code, 128 runs (165 atoms): 143 to 984 s each on 16 vCPUs (AMD EPYC, Intel Xeon).", "HSE06 single point in our DFT code, 4 runs (165 atoms): 661 to 1,002 s each on 16 vCPUs (AMD EPYC, Intel Xeon)."]}